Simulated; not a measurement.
{"formula": "Ni4Sn3Sb", "space_group": "Pmm2", "property": "surface energy and work function", "of": {"face": "(0 1 1)", "terminations": ["Sn, with 2 Ni at 0.33 Å, Sn at 0.69 Å and Sb at 2.02 Å beneath it as cut", "Sn, with 2 Ni at 0.32 Å and Sb at 0.67 Å beneath it as cut"]}, "method": {"name": "r²SCAN on a slab", "program": "dft", "known_error": "In our r²SCAN tests, work functions were 0.2 eV too low on average and up to 0.7 (37 faces of 16 crystals), and five elements' mean surface energies within 21% of measurement; compounds' are untested."}, "notes": ["The slab has no spin, so any moment that Ni would take up at the face is left out.", "The surface stress is rough: in our test on one face of a metal, it went from 0.8 to 1.9 N/m with the mesh and the thickness.", "The cut breaks 14.9 Ni–Sn (2.60 to 2.62 Å), 6.0 Ni–Ni (2.50 to 2.53 Å) and 3.0 Ni–Sb (2.58 Å) bonds per nm², for the two new faces together.", "The slab's two sides differ, so its energy and stress are their means, and any pair of numbers is in the order of the terminations.", "The slab is bare and stoichiometric. A learned potential (PET-OMat) chose its cut and starting positions, from which r²SCAN relaxed it, with its middle held. A reconstruction may have been missed, and no other thickness was tried.", "The values leave out spin–orbit coupling."], "structure": {"cell": {"a": 3.946, "b": 5.046, "c": 6.824}, "sites": [["Ni", "2g", 0, 0.2505, 0], ["Ni", "2h", 0.5, 0.2524, 0.4935], ["Sn", "1a", 0, 0, 0.3336], ["Sn", "1b", 0, 0.5, 0.6644], ["Sn", "1c", 0.5, 0, 0.8271], ["Sb", "1d", 0.5, 0.5, 0.1623]], "relaxed_in": "r²SCAN", "starting_structure": "a guess, made by putting other elements into another crystal's structure, and relaxing or resizing it with learned potentials", "slab": {"atoms": 24, "thickness_A": 12.2, "surface_cell": {"a": 3.95, "b": 8.49, "gamma": 90.0}}}, "values": {"mean_surface_energy_J_per_m2": 1.4, "work_function_eV": [4.53, 4.55], "mean_tensile_surface_stress_averaged_over_directions_N_per_m": 1.1, "outer_atoms_move_out_from_slab_middle_A": [{"Sn": -0.03}, {"Sn": -0.04}]}, "ground_state": {"method": "r²SCAN", "program": "dft", "energy_above_hull_meV_per_atom": 0, "magnetic_order": "none"}, "notes_on_the_results": {"notes": ["Another cut of this face gives 1.4 J/m², as the mean of its two sides."]}, "run_times": {"this_property": ["The learned potential PET-OMat, first guess at the structure, which DFT may not use (8 atoms): 9 s on 4 vCPUs (AMD EPYC).", "The learned potential PET-OMat, screening and relaxations of candidate slabs, 4 runs (at most 112 atoms): from 45 s (1 face) to 3.9 min (14 faces) on 16 vCPUs (AMD EPYC), summing to 6.6 min.", "r²SCAN relaxation in a fixed cell, 7 runs (cell with vacuum): from 31 s (24 atoms, 50 k-points, 4 steps) to 6.4 min (48 atoms, 30 k-points, 4 steps) on 16 vCPUs, summing to 13 min.", "r²SCAN single point, 11 runs: from 19 s (8 atoms, 1,568 k-points) to 5.9 min (48 atoms, 56 k-points, cell with vacuum) on 16 vCPUs, summing to 16 min.", "Together these used 9.7 vCPU-hours.", "These runs were for 7 cuts of its faces together."]}}